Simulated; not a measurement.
{"formula": "CsCd2F6", "space_group": "P-31m", "property": "plasma frequency and Fermi velocity", "method": {"name": "r²SCAN", "program": "The DFT code and BoltzTraP2 26.3.1", "known_error": "In our tests on 28 metals, its plasma frequencies missed the measured ones by 13% in the median and were mostly too high, most of all in the magnets Fe and FeSn, at 1.7 and 2.6 times the measured."}, "notes": ["BoltzTraP2 interpolated the bands from 387 irreducible k-points. The sums over the Fermi surface are at 300 K, without spin–orbit coupling. The plasma frequency is Drude's, unscreened. All electrons are taken to have one mean free path λ, which isn't calculated. Correlations that make electrons heavier are left out.", "These are the figures of the magnetic order that is given, and can change much with that order.", "The remaining notes are on the crystal's structure and ground state.", "r²SCAN can give a metal moments that are too large, or that the real one lacks, and can choose the wrong order."], "caution": "Some of these results are doubtful; see the notes after them.", "structure": {"cell": {"a": 5.907, "c": 6.308}, "sites": [["Cs", "1a", 0, 0, 0], ["Cd", "2d", "1/3", "2/3", 0.5], ["F", "6k", 0.3908, 0, 0.3108]], "relaxed_in": "r²SCAN", "starting_structure": "a calculated one from the Alexandria database"}, "values": {"plasma_frequency_eV": 0.34, "rms_fermi_velocity_1e5_m_per_s": 0.47, "resistivity_times_mean_free_path_1e-16_ohm_m2": 217, "lowest_plasma_frequency_eV": 0.11, "highest_plasma_frequency_eV": 0.41, "resistivity_times_mean_free_path_along_best_axis_1e-16_ohm_m2": 150, "resistivity_times_mean_free_path_along_worst_axis_1e-16_ohm_m2": null, "spin_polarisation_of_current_percent": -100}, "ground_state": {"method": "r²SCAN", "program": "dft", "energy_above_hull_meV_per_atom": 93, "magnetic_order": "ferromagnetic", "kind_of_order_is_decided_in_this_method": false}, "notes_on_the_results": {"notes": ["The plasma frequency is 0.41 eV in the ab plane and 0.11 along c, with a root mean square of 0.34.", "The resistivity times λ is 150 × 10⁻¹⁶ Ω m² in the ab plane and 2000 along c, with a harmonic mean of 217. A product of over 999 isn't given as a value, since it is only rough, and the k-mesh's noise can make it far too low.", "The mean plasma frequency is 0.00 eV for the majority spin and 0.34 eV for the minority spin, which add in squares. In these sums the two spins have 0.00 and 0.44 states per eV and atom. With one relaxation time, the current's spin polarisation is 100%, in favour of the minority spin.", "A plasma frequency under 0.2 eV may be mostly the k-mesh's noise.", "The remaining notes are on the crystal's structure and ground state.", "The magnetic order is undecided, since a rougher run with opposed spins, which are slight within the atomic spheres, ended near or below parallel spins and wasn't followed up.", "The crystal's carriers and moments are those of holes in its anions' p bands. A functional without exact exchange spreads such holes too far, and so can a hybrid on the same symmetric structure. A real crystal would probably trap them, on single anions or in bonds between two, and not be a magnetic metal."]}, "run_times": {"this_property": ["r²SCAN single point with band energies, 5 runs (9 atoms, 648 k-points, spin-polarised): from 13 s (bands at 138 k-points) to 30 s (bands at 320 k-points) on 16 vCPUs (Intel Xeon), summing to 1.8 min.", "BoltzTraP2, band interpolation and Boltzmann transport, 3 runs (9 atoms, 6 bands): from 4 s (65 irreducible k-points) to 5 s (387 irreducible k-points) on 4 vCPUs (AMD EPYC), summing to 13 s.", "Together these used 30 vCPU-minutes."]}}